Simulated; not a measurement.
{"formula": "Sc5ZrIn6", "space_group": "Immm", "property": "surface energy and work function", "of": {"face": "(1 2 3)", "termination": "Sc5ZrIn6, with Sc5ZrIn6 at 2.58 Å beneath it as cut"}, "method": {"name": "r²SCAN on a slab", "program": "dft", "known_error": "In our r²SCAN tests on four faces of Fe and Ni, work functions were 0.25 to 1.0 eV too low, and Fe's mean surface energy matched measurement; other magnets' are untested."}, "notes": ["The slab was started in the crystal's magnetic order, and no other was tried at the face.", "The surface stress is rough: in our test on one face of a metal, it went from 0.8 to 1.9 N/m with the mesh and the thickness.", "The moments are sizes, for each element's outermost atoms, however deep those lie. Each is within a sphere whose radius is about 0.4 of its atom's shortest bond, so a change in that bond at the face changes the value by that alone.", "The cut breaks 19.3 Sc–In (3.13 to 3.15 Å), 5.8 In–In (3.18 Å), 3.9 Sc–Sc (3.18 to 3.19 Å), 3.9 Zr–In (3.15 to 3.16 Å) and 1.9 Sc–Zr (3.17 Å) bonds per nm², for the two new faces together.", "The slab is bare and stoichiometric. A learned potential (PET-OMat) chose its cut and starting positions, from which r²SCAN relaxed it. A reconstruction may have been missed, and no other thickness was tried.", "The remaining notes are on the crystal's structure and ground state.", "r²SCAN can give a metal moments that are too large, or that the real one lacks, and can choose the wrong order."], "caution": "The crystal's structure or ground state is in some doubt; see the notes after the results.", "structure": {"cell": {"a": 4.497, "b": 8.79, "c": 13.487}, "sites": [["Sc", "2a", 0, 0, 0], ["Sc", "4i", 0, 0, 0.3346], ["Sc", "4j", 0.5, 0, 0.1677], ["Zr", "2d", 0.5, 0, 0.5], ["In", "4h", 0, 0.2521, 0.5], ["In", "8l", 0, 0.249, 0.1668]], "relaxed_in": "r²SCAN", "starting_structure": "a calculated one from the Alexandria database", "slab": {"atoms": 96, "thickness_A": 10.3, "surface_cell": {"a": 12.58, "b": 16.71, "gamma": 100.1}}}, "values": {"surface_energy_J_per_m2": 1.12, "work_function_eV": 4.0, "tensile_surface_stress_averaged_over_directions_N_per_m": 1.2, "outer_atoms_move_out_from_slab_middle_A": {"Sc": -0.02, "In": 0.09, "Zr": -0.16}, "moment_within_spheres_of_topmost_atoms_μB": {"Sc": 0.39, "Zr": 0.69}, "their_moment_within_spheres_in_the_crystal_μB": {"Sc": 0.42, "Zr": 0.66}}, "ground_state": {"method": "r²SCAN", "program": "dft", "energy_above_hull_meV_per_atom": 6, "magnetic_order": "antiferromagnetic", "kind_of_order_is_decided_in_this_method": false}, "notes_on_the_results": {"notes": ["The remaining notes are on the crystal's structure and ground state.", "The magnetic order is undecided, since the lowest states are too close to rank with confidence."]}, "run_times": {"this_property": ["The learned potential PET-OMat, first guess at the structure, which DFT may not use (24 atoms): 9 s on 4 vCPUs (AMD EPYC).", "The learned potential PET-OMat, screening and relaxations of candidate slabs, 3 runs (at most 96 atoms): from 41 s (1 face) to 4.0 min (15 faces) on 16 vCPUs (AMD EPYC), summing to 5.4 min.", "r²SCAN relaxation in a fixed cell, 3 runs (spin-polarised, cell with vacuum): from 2.0 min (24 atoms, 45 k-points, 4 steps) to 3.8 min (72 atoms, 15 k-points, 5 steps) on 16 vCPUs, summing to 9.1 min.", "r²SCAN single point, 6 runs (spin-polarised): from 70 s (24 atoms, 91 k-points, cell with vacuum) to 12 min (96 atoms, 20 k-points, cell with vacuum) on 16 vCPUs, summing to 30 min.", "Together these used 12 vCPU-hours.", "These runs were for 3 cuts of its faces together."]}}